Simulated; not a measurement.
{"formula": "Ag2HgF5", "space_group": "C2/c", "property": "relaxed structure and formation energy", "method": {"name": "r²SCAN", "program": "dft", "known_error": "On oxides and halides in our tests, it missed measured formation enthalpies by 0.07 eV per atom and volumes by 1% on average. Its competing phases and elements may have used any of our builds. Put on one zero, their energies agreed within 0.13 meV per atom in nine of ten, but about one magnetic run in fifty ended in another state."}, "notes": ["The values with spin–orbit coupling rest on a further run, with no atom moved and the spins started along c. All the others leave it out.", "The hull is built from a list of measured and predicted phases of these elements, in the same method. Most of those were relaxed by a learned potential and then loosely by DFT, which in a few left the potential's cell as it was.", "In our tests the cohesive energies of 22 transition metals missed by 0.4 eV per atom on average, and a compound carries its elements' errors in proportion.", "A label such as F1 counts that element's sites, in the structure's order.", "The formation energy is relative to fcc Ag, solid Hg and F₂ molecules.", "Our list of phases has no other structure of this formula, so none was compared.", "Without a U, r²SCAN can turn an insulating oxide or halide with moments into a metal.", "r²SCAN can give a metal moments that are too large, or that the real one lacks, and can choose the wrong order."], "caution": "Some of these results are doubtful; see the notes after them.", "structure": {"cell": {"a": 14.629, "b": 5.566, "c": 5.918, "beta": 91.8}, "sites": [["Ag", "8f", 0.0729, 0.238, 0.5474], ["Hg", "4c", 0.25, 0.25, 0], ["F", "4e", 0, 0.0528, 0.25], ["F", "8f", 0.1067, 0.4421, 0.8519], ["F", "8f", 0.1905, 0.0428, 0.3171]], "relaxed_in": "r²SCAN", "before_relaxation": {"source": "a calculated one from the Alexandria database", "space_group": "C2/c", "cell": {"a": 15.27, "b": 5.649, "c": 5.999, "beta": 92.89}, "sites": [["Ag", "8f", 0.0732, 0.2392, 0.5433], ["Hg", "4c", 0.25, 0.25, 0], ["F", "4e", 0, 0.0423, 0.25], ["F", "8f", 0.1081, 0.4487, 0.8431], ["F", "8f", 0.1906, 0.0401, 0.3185]]}}, "values": {"formation_energy_eV_per_atom": -1.37, "energy_above_hull_meV_per_atom": 29, "cohesive_energy_eV_per_atom": 2.69, "band_gap_eV": 0.0, "states_at_fermi_level_per_eV_per_atom": 0.11, "unenhanced_sommerfeld_coefficient_mJ_per_K2_per_mol_of_atoms": 0.26, "density_g_per_cm3": 7.05, "volume_Å3_per_atom": 15.05, "magnetic_order": "antiferromagnetic", "kind_of_order_is_decided_in_this_method": false, "net_moment_μB_per_formula_unit": 0.0, "formation_energy_with_spin_orbit_eV_per_atom": -1.364, "band_gap_with_spin_orbit_eV": 0.0, "states_at_fermi_level_with_spin_orbit_per_eV_per_atom": 0.11, "dimensions_of_bonding": 3, "is_polar": false, "nearest_neighbours_Å": {"Hg–F": 2.13, "Ag–F": 2.17}, "neighbours": {"Ag": "6 F (5 at 2.17 to 2.48 and 1 at 2.79 Å) [1 more F at 2.94 Å]", "Hg": "6 F (2 at 2.13, 2 at 2.39 and 2 at 2.49 Å, the nearest two 180° apart)", "F1": "4 Ag (2 at 2.28 and 2 at 2.30 Å)", "F2": "2 Ag at 2.17 and 2.19 Å (144° apart) and 1 Hg at 2.49 Å", "F3": "2 Hg at 2.13 and 2.39 Å and 2 Ag at 2.48 and 2.79 Å"}, "shortest_distances_of_other_pairs_Å": {"Ag–Ag": 3.26, "Ag–Hg": 3.67}, "lowest_mixture_of_other_formulas": [{"formula": "Ag3F4", "space_group": "I-42d", "share_of_atoms": 0.438, "formation_energy_eV_per_atom": -1.241, "structure_is_by_analogy": true}, {"formula": "AgHgF4", "space_group": "I4/mcm", "share_of_atoms": 0.375, "formation_energy_eV_per_atom": -1.477, "structure_is_from": "Alexandria"}, {"formula": "HgF2", "space_group": "Fm-3m", "share_of_atoms": 0.188, "formation_energy_eV_per_atom": -1.614, "structure_is_from": "the Materials Project"}], "energy_above_that_mixture_meV_per_atom": 29}, "notes_on_the_results": {"notes": ["DFT reaches this structure both by itself and after a learned potential has taken the relaxation's first steps. No distortion of lower symmetry was looked for, except any that an order of spins or orbitals brings, so the crystal may be unstable against one.", "The states at the Fermi level are averaged over about 0.1 eV. Its bands overlap so little that this average may be what gives it most of them, so they and the Sommerfeld coefficient are only rough.", "Through its 6 F, Ag shares edges with 3 Ag and 2 Hg, and corners with 4 Ag (Ag–F–Ag 90 to 144°) and 2 Hg. Through its 6 F, Hg shares edges with 4 Ag, and corners with 4 Ag and 4 Hg (Hg–F–Hg 128°).", "The magnetic order is undecided, since the lowest states are too close to rank with confidence.", "Any gap is under 0.05 eV, as the valence and conduction bands touch or nearly do. They are at most 0.01 eV apart.", "With spin–orbit coupling any gap is at most 0.04 eV."]}, "run_times": {"relaxation_and_ground_state": ["The learned potential PET-MAD, first guess at the structure, which DFT may not use (16 atoms): 10 s on 4 vCPUs (Intel Xeon).", "r²SCAN single point, 10 runs: from 8 s (16 atoms, 36 k-points, spin-polarised) to 92 s (16 atoms, 192 k-points, spin-polarised) on 4 vCPUs, summing to 5.8 min.", "r²SCAN single point (32 atoms, 36 k-points, spin-polarised, light settings): 3 s on one H100 GPU.", "r²SCAN single point (32 atoms, 36 k-points, spin-polarised, light settings): 12 s on 16 vCPUs (AMD EPYC).", "r²SCAN relaxation, 6 runs (spin-polarised): from 9 s (16 atoms, 36 k-points, 8 steps) to 1.9 min (32 atoms, 240 k-points, 7 steps) on 16 vCPUs (AMD EPYC), summing to 5.6 min.", "r²SCAN single point, 2 runs (16 atoms, 72 k-points, spin-polarised, light settings): 1.8 to 2.0 min each on 4 vCPUs (AMD EPYC).", "r²SCAN single point (32 atoms, 36 k-points, spin-polarised, light settings): 9 s on one H100 GPU.", "r²SCAN single point with band energies, 3 runs (32 atoms, 240 k-points, spin-polarised): from 69 s (bands at 30 k-points) to 4.1 min (bands at 276 k-points) on 16 vCPUs, summing to 6.5 min.", "r²SCAN single point with density of states (32 atoms, 54 k-points, 432-point k-mesh for the density of states, spin-polarised): 4.2 min on 16 vCPUs (Intel Xeon).", "r²SCAN+SOC single point with density of states (32 atoms, 54 k-points, 432-point k-mesh for the density of states): 27 min on 16 vCPUs (AMD EPYC).", "r²SCAN+SOC single point with band energies (32 atoms, 54 k-points, bands at 13 k-points): 8.8 min on 16 vCPUs (AMD EPYC).", "Together these used 14 vCPU-hours and 12 s of an H100."]}}